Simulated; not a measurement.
{"formula": "Rb2AgInCl6", "space_group": "Fm-3m", "property": "phonon spectrum", "method": {"name": "harmonic phonons by finite displacements in r²SCAN+rVV10", "program": "Our DFT code for the forces and phonopy 4.13 for the interpolation, with our own scripts for the force constants and sums", "known_error": "In our tests of r²SCAN, 11 of 136 crystals with a measured structure had an imaginary mode, and in 7 crystals whose lowest mode was at 20i to 73i cm⁻¹, VASP's lay within 9 cm⁻¹ of it."}, "notes": ["The force constants are from frozen waves at 6 distinct wavevectors, on a superlattice that is at least 20 Å across.", "The LO–TO splitting is from Born charges and ε∞ found by perturbation theory in our DFT code with r²SCAN.", "The zone's boundary is listed only where a wave doubles the cell.", "The dispersion's lines are in the reciprocal axes of the conventional cell, and run from Γ up to the wave that doubles the primitive cell. A point with * is interpolated, which is least sure for the lowest branches, and can make a real mode imaginary. At ζ = 0 the longitudinal modes have their shift for that direction.", "A negative frequency is an imaginary one.", "The remaining notes are on the crystal's structure and ground state.", "r²SCAN+rVV10 puts Cu's and Ag's filled d levels too high, so such a compound's gap is typically 1 to 2 eV too narrow, and can close."], "caution": "Some of these results are doubtful; see the notes after them.", "values": {"has_imaginary_modes": true, "most_imaginary_frequency_cm-1": -44, "most_imaginary_at": "Γ", "highest_frequency_cm-1": 315, "optical_frequencies_at_gamma_cm-1": [-44, -44, -44, 47, 47, 47, 48, 48, 48, 79, 79, 79, 81, 81, 81, 132, 132, 132, 141, 141, 141, 189, 189, 278, 278, 278, 306], "frequencies_at_zone_boundary_cm-1": {"X": [-43, 38, 38, 39, 39, 41, 49, 49, 50, 56, 56, 63, 79, 79, 84, 94, 94, 104, 114, 114, 136, 141, 141, 146, 189, 269, 278, 278, 279, 290], "L": [15, 21, 21, 38, 38, 46, 46, 47, 52, 52, 52, 66, 84, 84, 88, 90, 92, 92, 123, 123, 127, 127, 131, 149, 233, 233, 253, 253, 297, 315]}, "dispersion_cm-1": {"(ζ, 0, 0)": {"ζ = 0": [-44, -44, -44, 0, 0, 0, 47, 47, 47, 48, 48, 54, 79, 79, 79, 81, 81, 108, 132, 132, 132, 141, 141, 151, 189, 189, 278, 278, 305, 306], "ζ = 1/2": [-44, 14, 14, 25, 25, 44, 47, 47, 48, 49, 49, 80, 80, 81, 82, 86, 86, 86, 125, 125, 134, 141, 141, 143, 189, 230, 278, 278, 289, 306], "ζ = 1": [-43, 38, 38, 39, 39, 41, 49, 49, 50, 56, 56, 63, 79, 79, 84, 94, 94, 104, 114, 114, 136, 141, 141, 146, 189, 269, 278, 278, 279, 290]}, "(ζ, ζ, 0)": {"ζ = 0": [-44, -44, -44, 0, 0, 0, 47, 47, 47, 48, 48, 54, 79, 79, 79, 81, 81, 108, 132, 132, 132, 141, 141, 151, 189, 189, 278, 278, 305, 306], "ζ = 1/2": [-4, 19, 22, 34, 39, 45, 45, 48, 49, 51, 53, 76, 80, 83, 84, 88, 89, 92, 124, 125, 126, 128, 143, 145, 216, 233, 253, 278, 294, 308], "ζ = 1": [-43, 38, 38, 39, 39, 41, 49, 49, 50, 56, 56, 63, 79, 79, 84, 94, 94, 104, 114, 114, 136, 141, 141, 146, 189, 269, 278, 278, 279, 290]}, "(ζ, ζ, ζ)": {"ζ = 0": [-44, -44, -44, 0, 0, 0, 47, 47, 47, 48, 48, 54, 79, 79, 79, 81, 81, 108, 132, 132, 132, 141, 141, 151, 189, 189, 278, 278, 305, 306], "ζ = 1/4*": [-32, -29, -29, 26, 26, 43, 47, 47, 48, 53, 53, 60, 74, 79, 79, 86, 86, 105, 128, 128, 132, 134, 134, 150, 207, 207, 270, 270, 300, 312], "ζ = 1/2": [15, 21, 21, 38, 38, 46, 46, 47, 52, 52, 52, 66, 84, 84, 88, 90, 92, 92, 123, 123, 127, 127, 131, 149, 233, 233, 253, 253, 297, 315]}}, "density_of_states": {"bin_width_cm-1": 20, "percent_of_modes": [2, 9, 22, 7, 16, 2, 13, 5, 0, 1, 2, 3, 2, 6, 4, 3], "percent_imaginary": 3.8}, "mean_frequency_cm-1": null, "zero_point_energy_meV_per_atom": null, "vibrational_entropy_J_per_K_mol_atoms": null, "isochoric_heat_capacity_J_per_K_mol_atoms": null}, "structure": {"cell": {"a": 10.332}, "sites": [["Rb", "8c", 0.25, 0.25, 0.25], ["Ag", "4a", 0, 0, 0], ["In", "4b", 0.5, 0.5, 0.5], ["Cl", "24e", 0.2567, 0, 0]], "relaxed_in": "r²SCAN+rVV10", "starting_structure": "a calculated one from the Materials Project"}, "ground_state": {"method": "r²SCAN+rVV10", "program": "our DFT code", "energy_above_hull_meV_per_atom": 1, "magnetic_order": "none"}, "notes_on_the_results": {"notes": ["There are imaginary modes at 4 of the 6 wavevectors that were calculated. The lowest calculated mode is 44i cm⁻¹ at Γ. It has 100% of its kinetic energy on Cl. Cl moves furthest. So the crystal would distort at 0 K, unless zero-point motion prevents it. Heat can make such a structure stable, which harmonic phonons can't show.", "The optical frequencies at Γ are without the shift of the longitudinal modes, which takes none above the highest.", "The sums over the modes don't count as values, since they need every mode to be real. With every imaginary mode, which is 3.8% of all, taken as a real one of the same size, the sums over the zone give a mean frequency of 114 cm⁻¹, a zero-point energy of 21.1 meV per atom, and at 298 K an entropy of 47.3 and a heat capacity of 24.0 J/(K·mol of atoms). The lowest gap in the spectrum runs from 108 to 114 cm⁻¹."]}, "run_times": {"this_property": ["Our DFT code, r²SCAN+rVV10 single point (10 atoms, 128 k-points): 10 s on 4 vCPUs (Intel Xeon).", "Our DFT code, r²SCAN+rVV10 single point, 24 runs: from 11 s (20 atoms, 64 k-points) to 1.9 min (40 atoms, 32 k-points) on 16 vCPUs, summing to 13 min.", "Our DFT code, r²SCAN DFPT permittivity and Born charges with their ground state (10 atoms, 4×4×4 k-mesh, further k-points of its own for the field's response): 22 s on 4 vCPUs (Intel Xeon).", "phonopy, phonon spectrum and thermal properties from given force constants (10 atoms): 2 s on 4 vCPUs (AMD EPYC).", "phonopy, phonon density of states from given force constants (10 atoms): 2 s on 4 vCPUs (AMD EPYC).", "phonopy, phonon dispersion from given force constants (10 atoms): 2 s on 4 vCPUs (AMD EPYC).", "Together these used 3.6 vCPU-hours."]}}